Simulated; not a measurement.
{"formula": "Nb2IrB2", "space_group": "Immm", "property": "relaxed structure and formation energy", "method": {"name": "r²SCAN", "program": "dft", "known_error": "On alloys and other crystals with few anions or none in our tests, it missed measured formation enthalpies by 0.05 eV per atom and volumes by 1.5% on average. Its competing phases and elements may have used any of our builds. Put on one zero, their energies agreed within 0.13 meV per atom in nine of ten, but about one magnetic run in fifty ended in another state."}, "notes": ["A learned potential took the relaxation's first steps, and DFT finished it. No distortion of lower symmetry was looked for, except any that an order of spins or orbitals brings, so the crystal may be unstable against one.", "The values with spin–orbit coupling rest on a further run, with no atom moved. All the others leave it out.", "The hull is built from a list of measured and predicted phases of these elements, in the same method. Most of those were relaxed by a learned potential and then loosely by DFT, which in a few left the potential's cell as it was.", "In our tests the cohesive energies of 22 transition metals missed by 0.4 eV per atom on average, and a compound carries its elements' errors in proportion.", "The states at the Fermi level are averaged over about 0.1 eV.", "The formation energy is relative to bcc Nb, fcc Ir and α-rhombohedral B.", "Our list of phases has no other structure of this formula, so none was compared."], "values": {"formation_energy_eV_per_atom": -0.755, "energy_above_hull_meV_per_atom": 46, "cohesive_energy_eV_per_atom": 7.23, "band_gap_eV": 0.0, "states_at_fermi_level_per_eV_per_atom": 0.49, "unenhanced_sommerfeld_coefficient_mJ_per_K2_per_mol_of_atoms": 1.17, "density_g_per_cm3": 11.02, "volume_Å3_per_atom": 12.04, "magnetic_order": "none", "formation_energy_with_spin_orbit_eV_per_atom": -0.757, "band_gap_with_spin_orbit_eV": 0.0, "states_at_fermi_level_with_spin_orbit_per_eV_per_atom": 0.52, "dimensions_of_bonding": 3, "is_polar": false, "nearest_neighbours_Å": {"B–B": 1.82, "Ir–B": 2.23, "Nb–B": 2.45}, "neighbours": {"Nb": "6 B (4 at 2.45 and 2 at 2.68 Å), 4 Ir (2 at 2.79 and 2 at 2.85 Å) and 7 Nb (4 at 3.00, 1 at 3.08 and 2 at 3.33 Å)", "Ir": "4 B at 2.23 Å and 8 Nb (4 at 2.79 and 4 at 2.85 Å)", "B": "1 B at 1.82 Å, 2 Ir at 2.23 Å and 6 Nb (4 at 2.45 and 2 at 2.68 Å)"}, "shortest_distances_of_other_pairs_Å": {"Ir–Ir": 3.33}, "lowest_mixture_of_other_formulas": [{"formula": "Nb5B6", "space_group": "Cmmm", "share_of_atoms": 0.733, "formation_energy_eV_per_atom": -0.842, "structure_is_from": "the Materials Project"}, {"formula": "NbIr3", "space_group": "P6_3/mmc", "share_of_atoms": 0.267, "formation_energy_eV_per_atom": -0.687, "structure_is_by_analogy": true}], "energy_above_that_mixture_meV_per_atom": 46}, "structure": {"cell": {"a": 3.33, "b": 4.788, "c": 7.553}, "sites": [["Nb", "4i", 0, 0, 0.2958], ["Ir", "2b", 0, 0.5, 0.5], ["B", "4g", 0, 0.3098, 0]], "relaxed_in": "r²SCAN", "before_relaxation": {"source": "a calculated one from the Alexandria database", "space_group": "Immm", "cell": {"a": 3.344, "b": 4.808, "c": 7.619}, "sites": [["Nb", "4i", 0, 0, 0.296], ["Ir", "2b", 0, 0.5, 0.5], ["B", "4g", 0, 0.311, 0]]}}, "notes_on_the_results": {"notes": ["The NbIr₃ in the mixture lies 9 meV per atom below a measured form, which is in space group Pm-3m (COD 1538111).", "No lower state came from starting with parallel or opposed spins."]}, "run_times": {"relaxation_and_ground_state": ["The learned potential PET-MAD, first guess at the structure, which DFT may not use (5 atoms): 13 s on 4 vCPUs (AMD EPYC).", "r²SCAN single point, 7 runs: from 5 s (5 atoms, 135 k-points, spin-polarised) to 11 s (10 atoms, 288 k-points, spin-polarised, light settings) on 4 vCPUs, summing to 56 s.", "r²SCAN single point, 3 runs (10 atoms, 288 k-points, spin-polarised, light settings): 6 to 13 s each on 16 vCPUs (AMD EPYC), summing to 28 s.", "r²SCAN relaxation (5 atoms, 648 k-points, 5 steps): 15 s on 4 vCPUs (Intel Xeon).", "r²SCAN single point with band energies (5 atoms, 768 k-points, bands at 555 k-points): 14 s on 4 vCPUs (AMD EPYC).", "r²SCAN single point with density of states (5 atoms, 360 k-points, 2,880-point k-mesh for the density of states): 12 s on 4 vCPUs (AMD EPYC).", "r²SCAN+SOC single point with density of states (5 atoms, 360 k-points, 2,880-point k-mesh for the density of states): 13 s on 16 vCPUs (AMD EPYC).", "Together these used 18 vCPU-minutes."]}}